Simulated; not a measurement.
{"formula": "Mg6SiO8", "space_group": "Fm-3m", "property": "spin–orbit splittings at the band edges", "method": {"name": "r²SCAN with spin–orbit coupling", "program": "dft", "known_error": "In our tests on 11 semiconductors with no atom heavier than tellurium, r²SCAN's split-off energies were typically 5% under the measured ones (in Carrier and Wei, arXiv:cond-mat/0403409), while its gaps are usually too narrow, and its spin splittings have had only one test against measurement (Sakano et al., arXiv:1205.3005)."}, "notes": ["The bands, and so the gap, were made self-consistent with spin–orbit coupling, with no atom moved.", "The crystal has an inversion, which with time reversal keeps every level twofold, so no band's spins are split.", "Coordinates of k are in the reciprocal axes of the conventional cell.", "The remaining notes are on the crystal's structure and ground state.", "The gap in r²SCAN is typically 20 to 30% too narrow, by our tests."], "values": {"r²SCAN_gap_without_the_coupling_eV": 5.86, "r²SCAN_gap_with_the_coupling_eV": 5.86, "valence_top_at": "near k = (0.23, 0.23, 0)", "conduction_bottom_at": "Γ", "valence_spin_splitting_meV": 0, "valence_spin_splitting_coefficient_α_eV_Å": 0, "conduction_spin_splitting_meV": 0, "conduction_spin_splitting_coefficient_α_eV_Å": 0}, "structure": {"cell": {"a": 8.307}, "sites": [["Mg", "24d", 0, 0.25, 0.25], ["Si", "4a", 0, 0, 0], ["O", "8c", 0.25, 0.25, 0.25], ["O", "24e", 0.2188, 0, 0]], "relaxed_in": "r²SCAN", "starting_structure": "a calculated one from the Alexandria database"}, "ground_state": {"method": "r²SCAN", "program": "dft", "energy_above_hull_meV_per_atom": 45, "magnetic_order": "none"}, "notes_on_the_results": {"notes": ["Without the coupling, neither edge is a threefold level that lies clear of the other bands, so no split-off energy is given."]}, "run_times": {"this_property": ["r²SCAN+SOC single point with band energies (15 atoms, 4×4×4 k-mesh, with a search for the band edges): 38 s on 16 vCPUs (Intel Xeon)."]}}